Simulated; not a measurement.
{"material": "amorphous Nb₆₉Al₃₁ oxide", "family": "optical oxide films and glasses", "design": {"base": "Nb", "second": "Al", "second_percent": 31, "third": null, "third_percent": 0, "fourth": null, "fourth_percent": 0}, "nominal_atomic_percent": {"Al": 9.72, "Nb": 21.63, "O": 68.65}, "method": "One cell of this glass, which learned potentials quenched from the melt and DFT then relaxed. One cell's values scatter about the glass's. Springs kept the hot anions from pairing. So fast a quench leaves more disorder than a real glass has, and the composition may really crystallise or unmix. VASP then calculated the cells in r²SCAN+rVV10 at one k-point, without spin. A cell counts as relaxed if no force is over 0.15 eV/Å. A learned potential proposes how the ions follow a strain or a field, and directions in which it slides are pinned. That can leave one cell's modulus a fifth too high. The moduli are Voigt's averages, an upper bound. Neighbours are counted within 1.32 times the cation's usual distance to its three nearest anions, and their means are over the cations. The mean bond length averages each kind of bond's median. The formation energy is from the elements' crystals and molecules, whose runs had their own cutoff and k-meshes, with no correction. The electrons' responses are plain r²SCAN's. The spectrum is of independent electrons on a finer mesh, with the empty bands raised by HSE06's shift. Tauc's line is fitted where α is 30,000 to 200,000 per cm, and no gap is given where it ends well below the cells' lowest transitions. The index is at 633 nm, from ε∞ in a finite field, with that spectrum's dispersion.", "check_against_measurements": {"summary": "Against measurements on dense films and bulk glasses of oxides and oxynitrides, this method's mean error, and its root-mean-square error in a change, were: density 1% low and 5% (45 cases); Young's modulus 18% low and 21% (29 cases); index 1% high and 3% (34 cases); dielectric constant κ 3% low and 37% (76 cases); Tauc gap 13% low and 23% (31 cases, and 1 with no value). Over amorphous materials of all sorts, they were 1% high and 2% for 50 bond lengths, and 1% high and 13% for 53 coordination numbers. No formation energy or thermal conductivity was compared.", "properties": {"density": {"bar": "met", "least_change_taken_as_resolved": "12%"}, "Young's modulus": {"bar": "missed, with an error in a change of 21% (23% among films), against a bar of 11% and 64% for predicting no change", "least_change_taken_as_resolved": "26%"}, "refractive index": {"bar": "missed, with an error in a change of 4.1% among films, against a bar of 3.5% and 19% for predicting no change", "least_change_taken_as_resolved": "7%"}, "dielectric constant κ": {"bar": "missed, with an error in a change of 37% (45% among films), against a bar of 15% and 90% for predicting no change", "least_change_taken_as_resolved": "57%"}, "Tauc gap": {"bar": "missed, with an error in a change of 23%, against a bar of 9% and 39% for predicting no change", "least_change_taken_as_resolved": "26%"}, "mean bond length": {"bar": "missed, with an error in a change of 2.7% among films, against a bar of 2% and 22% for predicting no change", "least_change_taken_as_resolved": "4%"}, "mean coordination number": {"bar": "missed, with an error in a change of 13% (15% among films), against a bar of 10% and 69% for predicting no change", "least_change_taken_as_resolved": "17%"}}}, "atoms_in_the_cell": {"Al": 10, "Nb": 22, "O": 70}, "density_g_per_cm3": 3.754, "youngs_modulus_gpa": 69.625, "mean_coordination": 5.156, "mean_bond_length_angstrom": 1.92, "formation_energy_ev_per_atom": -2.919, "bulk_modulus_gpa": 55.523, "shear_modulus_gpa": 26.965, "failures": [], "structure_from_the_learned_potential": {"cubic_cell_side_angstrom": 11.475, "positions_angstrom": {"Al": [[1.25, 1.474, 11.276], [1.207, 10.522, 8.858], [3.501, 8.316, 9.003], [8.46, 8.281, 6.591], [10.565, 0.246, 1.213], [3.828, 9.339, 4.161], [10.032, 5.518, 0.453], [2.034, 10.228, 1.495], [6.407, 9.089, 2.575], [8.734, 1.758, 3.339]], "Nb": [[0.044, 2.983, 2.305], [6.771, 7.685, 9.574], [1.227, 10.966, 5.489], [8.934, 2.26, 11.21], [7.214, 10.89, 11.231], [4.75, 3.527, 4.451], [5.9, 6.639, 4.804], [6.204, 2.631, 1.493], [2.801, 2.671, 8.845], [1.285, 7.566, 2.852], [8.765, 4.465, 8.992], [2.815, 6.584, 6.059], [7.075, 6.235, 1.579], [8.558, 4.754, 5.057], [3.699, 11.251, 10.314], [10.827, 5.697, 6.967], [0.833, 7.946, 10.854], [3.481, 1.56, 2.051], [5.519, 4.719, 7.674], [9.895, 9.242, 3.582], [7.184, 10.406, 4.977], [1.481, 3.107, 5.583]], "O": [[5.567, 11.164, 10.324], [4.671, 5.973, 6.308], [7.541, 5.763, 3.713], [10.14, 10.267, 2.133], [8.139, 6.087, 9.535], [6.536, 10.993, 6.442], [1.698, 7.262, 4.679], [3.113, 7.791, 7.399], [6.994, 8.088, 5.499], [6.536, 10.131, 1.234], [6.601, 7.203, 0.074], [5.203, 3.272, 6.196], [10.785, 7.692, 3.117], [2.94, 10.018, 8.93], [0.116, 3.807, 6.463], [4.451, 3.256, 1.389], [6.965, 3.865, 8.46], [5.509, 9.942, 3.848], [4.069, 1.425, 9.183], [0.074, 9.955, 4.444], [3.119, 1.138, 0.14], [7.616, 8.361, 8.086], [7.739, 9.414, 10.382], [5.261, 0.947, 1.914], [10.412, 1.383, 2.727], [6.652, 4.536, 1.08], [3.321, 2.397, 3.863], [10.598, 5.112, 8.746], [9.032, 4.516, 6.99], [11.086, 6.602, 11.057], [10.174, 5.584, 4.992], [8.035, 9.036, 3.219], [0.657, 3.638, 3.86], [1.607, 2.465, 1.468], [5.125, 8.532, 9.551], [10.838, 1.917, 0.239], [0.287, 9.267, 9.697], [7.962, 0.343, 4.008], [8.906, 3.054, 4.48], [9.0, 9.631, 5.517], [3.2, 10.05, 0.164], [1.722, 6.162, 1.975], [0.677, 10.732, 7.23], [1.605, 2.952, 10.2], [6.886, 5.383, 6.038], [1.161, 6.163, 7.02], [8.983, 2.412, 9.401], [2.187, 2.172, 7.146], [1.57, 0.474, 9.762], [8.871, 6.458, 1.341], [2.946, 10.334, 5.297], [10.814, 4.498, 1.62], [5.937, 7.427, 2.733], [9.868, 7.303, 6.898], [4.226, 7.751, 4.833], [3.857, 4.217, 8.495], [2.437, 7.448, 10.132], [9.029, 0.221, 0.161], [2.725, 8.979, 2.795], [9.183, 4.225, 11.051], [2.75, 4.529, 5.501], [2.656, 0.006, 2.621], [0.965, 8.74, 1.106], [1.007, 1.243, 4.985], [6.99, 1.746, 11.313], [6.227, 2.817, 3.493], [8.272, 2.494, 1.805], [5.737, 6.229, 8.714], [4.885, 5.238, 3.789], [0.765, 11.39, 0.8]]}}, "structure_relaxed_by_dft": {"cubic_cell_side_angstrom": 11.495, "positions_angstrom": {"Al": [[1.245, 1.509, 11.288], [1.179, 10.443, 8.988], [3.47, 8.252, 9.035], [8.428, 8.295, 6.608], [10.579, 0.279, 1.244], [3.814, 9.402, 4.192], [9.983, 5.518, 0.456], [2.053, 10.353, 1.582], [6.422, 9.109, 2.592], [8.688, 1.778, 3.383]], "Nb": [[0.003, 3.003, 2.3], [6.765, 7.66, 9.569], [1.187, 10.958, 5.601], [8.967, 2.24, 11.144], [7.237, 10.887, 11.244], [4.831, 3.432, 4.274], [5.928, 6.661, 4.825], [6.297, 2.59, 1.517], [2.83, 2.658, 8.845], [1.241, 7.647, 2.749], [8.846, 4.475, 8.953], [2.868, 6.588, 5.987], [6.982, 6.186, 1.568], [8.603, 4.789, 5.052], [3.703, 11.24, 10.349], [10.858, 5.732, 6.916], [0.887, 7.828, 11.066], [3.404, 1.665, 2.0], [5.58, 4.694, 7.621], [9.889, 9.292, 3.62], [7.177, 10.43, 5.013], [1.55, 3.095, 5.567]], "O": [[5.58, 11.121, 10.349], [4.732, 6.025, 6.317], [7.504, 5.737, 3.703], [10.145, 10.35, 2.197], [8.18, 6.084, 9.498], [6.546, 11.065, 6.466], [1.813, 7.032, 4.423], [3.117, 7.738, 7.415], [6.965, 8.161, 5.501], [6.587, 10.182, 1.27], [6.564, 7.153, 0.065], [5.306, 3.364, 6.052], [10.8, 7.758, 3.091], [2.928, 9.97, 9.024], [0.19, 3.87, 6.428], [4.495, 3.317, 2.046], [7.036, 3.867, 8.416], [5.503, 9.973, 3.855], [4.061, 1.379, 9.216], [0.064, 9.942, 4.523], [3.098, 1.227, 0.12], [7.573, 8.406, 8.095], [7.741, 9.38, 10.447], [5.212, 1.02, 1.563], [10.387, 1.433, 2.733], [6.52, 4.466, 1.003], [3.247, 2.393, 4.04], [10.658, 5.137, 8.716], [9.089, 4.492, 6.954], [10.997, 6.615, 11.074], [10.197, 5.648, 4.932], [8.048, 9.029, 3.229], [0.694, 3.612, 3.841], [1.631, 2.562, 1.463], [5.108, 8.482, 9.568], [10.879, 1.943, 0.251], [0.368, 9.178, 9.9], [8.016, 0.303, 4.019], [9.003, 3.111, 4.437], [8.995, 9.641, 5.551], [3.248, 10.159, 0.274], [1.557, 6.492, 1.452], [0.666, 10.68, 7.35], [1.601, 2.956, 10.171], [6.986, 5.512, 6.083], [1.107, 6.32, 6.851], [9.096, 2.396, 9.35], [2.226, 2.17, 7.152], [1.552, 0.403, 9.856], [8.775, 6.378, 1.361], [2.908, 10.327, 5.37], [10.786, 4.521, 1.637], [5.927, 7.446, 2.731], [9.804, 7.285, 6.902], [4.225, 7.792, 4.833], [3.949, 4.15, 8.474], [2.462, 7.394, 10.209], [9.076, 0.223, 0.133], [2.667, 9.071, 2.851], [9.177, 4.209, 11.043], [2.739, 4.596, 5.611], [2.816, 0.074, 2.722], [0.913, 8.954, 1.153], [0.933, 1.206, 5.092], [7.056, 1.783, 11.255], [6.434, 2.624, 3.513], [8.261, 2.442, 1.787], [5.791, 6.198, 8.696], [4.911, 5.227, 3.858], [0.804, 0.036, 0.937]]}}, "run_times": ["melt and quench on the learned potential PET-MAD-S 1.6 (with VASP's single points, to correct its pressure), 6 runs (102 atoms): 6,811 to 16,386 s each on 4 vCPUs (AMD EPYC).", "r²SCAN+rVV10 relaxation in VASP, 6 runs (102 atoms): 382 to 1,905 s each on 16 vCPUs (AMD EPYC, Intel Xeon).", "r²SCAN response to a field in VASP, 4 runs (102 atoms): 2,357 to 4,328 s each on 16 vCPUs (AMD EPYC).", "r²SCAN+rVV10 force constants in VASP, 4 runs (102 atoms): 548 to 1,083 s each on 16 vCPUs (AMD EPYC).", "r²SCAN+rVV10 elastic constants in VASP, 5 runs (102 atoms): 969 to 2,019 s each on 16 vCPUs (AMD EPYC, Intel Xeon).", "HSE06 levels in VASP, 4 runs (102 atoms): 232 to 569 s each on 16 vCPUs (AMD EPYC).", "r²SCAN optical spectrum in VASP, 4 runs (102 atoms): 478 to 1,546 s each on 16 vCPUs (AMD EPYC, Intel Xeon).", "r²SCAN response to a field in VASP (again, by damped steps, as the Born charges had missed their sum rule) (102 atoms): 6,676 s on 16 vCPUs (AMD EPYC).", "r²SCAN+rVV10 elastic constants in VASP, with no result: 1,261 s on 16 vCPUs (AMD EPYC)."]}